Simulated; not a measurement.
{"formula": "NbOBr3", "space_group": "P-42_1m", "property": "infrared spectrum", "method": {"name": "r²SCAN+rVV10, from the harmonic vibrations at Γ and the Born charges, with the response to a field in r²SCAN", "program": "dft", "known_error": "In our tests of r²SCAN on 200 measured infrared and Raman lines of 41 crystals, half of the frequencies were within 1.6% and nine in ten within 7%, soft ones worst, but no intensity was compared with a measurement."}, "notes": ["By symmetry, the optical modes are 9A1 + 6B1, seen in Raman spectra alone; 8B2 + 14E, seen in both Raman and infrared spectra; and 6A2, seen in neither.", "Only a few kinds of bond are examined in naming a mode's motion, so it may also stretch others.", "The lines are at their harmonic, transverse frequencies. Stability away from Γ wasn't calculated. Intensities are areas, averaged over directions and for a mole of the formula as it's written. A relative one has the largest as 100, and is null where symmetry forbids the line. Brackets give the direction of the field that is absorbed. Only the main shares of the kinetic energy are given.", "The remaining notes are on the crystal's structure and ground state.", "The gap of a halide in r²SCAN+rVV10 is typically 25 to 35% too narrow, by our tests."], "structure": {"cell": {"a": 11.576, "c": 3.884}, "sites": [["Nb", "4e", 0.1255, 0.6255, 0.204], ["O", "4e", 0.1153, 0.6153, 0.7458], ["Br", "4e", 0.3933, 0.8933, 0.7381], ["Br", "8f", 0.1058, 0.8346, 0.2532]], "relaxed_in": "r²SCAN+rVV10", "starting_structure": "a calculated one from the Materials Project"}, "values": {"infrared_active_lines": 22, "strongest_line_cm-1": 619, "its_intensity_km_per_mol": 3362, "total_intensity_km_per_mol": 4154, "highest_polar_longitudinal_frequency_cm-1": 820, "lines": [{"frequency_cm-1": 21, "symmetry": "B1", "relative_intensity": null, "raman_active": true, "kinetic_energy": "Br 68%, Nb 28%"}, {"frequency_cm-1": 32, "symmetry": "A1", "relative_intensity": null, "raman_active": true, "kinetic_energy": "Br 66%, Nb 29%"}, {"frequency_cm-1": 41, "symmetry": "E (⊥ c)", "relative_intensity": 0, "raman_active": true, "kinetic_energy": "Br 61%, Nb 32%"}, {"frequency_cm-1": 46, "symmetry": "A2", "relative_intensity": null, "raman_active": false, "kinetic_energy": "Br 99%"}, {"frequency_cm-1": 48, "symmetry": "E (⊥ c)", "relative_intensity": 0, "raman_active": true, "kinetic_energy": "Br 73%, Nb 24%"}, {"frequency_cm-1": 53, "symmetry": "A2", "relative_intensity": null, "raman_active": false, "kinetic_energy": "Br 49%, Nb 43%"}, {"frequency_cm-1": 61, "symmetry": "E (⊥ c)", "relative_intensity": 0, "raman_active": true, "kinetic_energy": "Br 97%"}, {"frequency_cm-1": 66, "symmetry": "B1", "relative_intensity": null, "raman_active": true, "kinetic_energy": "Br 96%"}, {"frequency_cm-1": 71, "symmetry": "A1", "relative_intensity": null, "raman_active": true, "kinetic_energy": "Br 83%"}, {"frequency_cm-1": 71, "symmetry": "B1", "relative_intensity": null, "raman_active": true, "kinetic_energy": "Br 82%"}, {"frequency_cm-1": 73, "symmetry": "E (⊥ c)", "relative_intensity": 0, "raman_active": true, "kinetic_energy": "Br 100%"}, {"frequency_cm-1": 76, "symmetry": "A2", "relative_intensity": null, "raman_active": false, "kinetic_energy": "Br 99%"}, {"frequency_cm-1": 78, "symmetry": "B2 (∥ c)", "relative_intensity": 0, "raman_active": true, "kinetic_energy": "Br 76%, Nb 17%"}, {"frequency_cm-1": 81, "symmetry": "E (⊥ c)", "relative_intensity": 0, "raman_active": true, "kinetic_energy": "Br 100%"}, {"frequency_cm-1": 81, "symmetry": "A1", "relative_intensity": null, "raman_active": true, "kinetic_energy": "Br 96%"}, {"frequency_cm-1": 82, "symmetry": "B2 (∥ c)", "relative_intensity": 0, "raman_active": true, "kinetic_energy": "Br 88%"}, {"frequency_cm-1": 87, "symmetry": "B2 (∥ c)", "relative_intensity": 0, "raman_active": true, "kinetic_energy": "Br 87%"}, {"frequency_cm-1": 88, "symmetry": "A1", "relative_intensity": null, "raman_active": true, "kinetic_energy": "Br 73%, Nb 20%"}, {"frequency_cm-1": 93, "symmetry": "E (⊥ c)", "relative_intensity": 0, "raman_active": true, "kinetic_energy": "Br 89%"}, {"frequency_cm-1": 117, "symmetry": "E (⊥ c)", "relative_intensity": 0, "raman_active": true, "kinetic_energy": "Nb 64%, Br 30%"}, {"frequency_cm-1": 122, "symmetry": "B2 (∥ c)", "relative_intensity": 2, "raman_active": true, "kinetic_energy": "Nb 59%, Br 36%"}, {"frequency_cm-1": 123, "symmetry": "A1", "relative_intensity": null, "raman_active": true, "kinetic_energy": "Nb 58%, Br 38%"}, {"frequency_cm-1": 140, "symmetry": "B1", "relative_intensity": null, "raman_active": true, "kinetic_energy": "Br 92%"}, {"frequency_cm-1": 140, "symmetry": "A2", "relative_intensity": null, "raman_active": false, "kinetic_energy": "Br 92%"}, {"frequency_cm-1": 154, "symmetry": "E (⊥ c)", "relative_intensity": 0, "raman_active": true, "kinetic_energy": "Br 91%"}, {"frequency_cm-1": 183, "symmetry": "B2 (∥ c)", "relative_intensity": 0, "raman_active": true, "kinetic_energy": "Br 88%"}, {"frequency_cm-1": 185, "symmetry": "A1", "relative_intensity": null, "raman_active": true, "kinetic_energy": "Br 87%"}, {"frequency_cm-1": 189, "symmetry": "E (⊥ c)", "relative_intensity": 2, "raman_active": true, "kinetic_energy": "Br 80%, Nb 19%"}, {"frequency_cm-1": 256, "symmetry": "B1", "relative_intensity": null, "raman_active": true, "kinetic_energy": "O 67%, Br 29%"}, {"frequency_cm-1": 257, "symmetry": "E (⊥ c)", "relative_intensity": 0, "raman_active": true, "kinetic_energy": "O 69%, Br 27%"}, {"frequency_cm-1": 257, "symmetry": "A2", "relative_intensity": null, "raman_active": false, "kinetic_energy": "O 81%, Br 18%"}, {"frequency_cm-1": 261, "symmetry": "E (⊥ c)", "relative_intensity": 1, "raman_active": true, "kinetic_energy": "Br 48%, O 39%"}, {"frequency_cm-1": 263, "symmetry": "B2 (∥ c)", "relative_intensity": 0, "raman_active": true, "kinetic_energy": "O 58%, Br 36%"}, {"frequency_cm-1": 264, "symmetry": "A1", "relative_intensity": null, "raman_active": true, "kinetic_energy": "O 55%, Br 39%"}, {"frequency_cm-1": 268, "symmetry": "B1", "relative_intensity": null, "raman_active": true, "kinetic_energy": "Nb 46%, Br 34%, O 20%"}, {"frequency_cm-1": 276, "symmetry": "E (⊥ c)", "relative_intensity": 11, "raman_active": true, "kinetic_energy": "O 52%, Nb 34%"}, {"frequency_cm-1": 300, "symmetry": "A2", "relative_intensity": null, "raman_active": false, "kinetic_energy": "Nb 51%, Br 43%"}, {"frequency_cm-1": 308, "symmetry": "A1", "relative_intensity": null, "raman_active": true, "kinetic_energy": "Nb 49%, O 33%, Br 18%"}, {"frequency_cm-1": 316, "symmetry": "B2 (∥ c)", "relative_intensity": 0, "raman_active": true, "kinetic_energy": "Nb 51%, O 31%, Br 19%"}, {"frequency_cm-1": 322, "symmetry": "E (⊥ c)", "relative_intensity": 5, "raman_active": true, "kinetic_energy": "Nb 59%, Br 21%, O 20%"}, {"frequency_cm-1": 618, "symmetry": "E (⊥ c)", "relative_intensity": 0, "raman_active": true, "kinetic_energy": "O 90%", "motion": "stretches Nb–O"}, {"frequency_cm-1": 619, "symmetry": "A1", "relative_intensity": null, "raman_active": true, "kinetic_energy": "O 90%", "motion": "stretches Nb–O"}, {"frequency_cm-1": 619, "symmetry": "B2 (∥ c)", "relative_intensity": 100, "raman_active": true, "kinetic_energy": "O 90%", "motion": "stretches Nb–O"}]}, "ground_state": {"method": "r²SCAN+rVV10", "program": "dft", "energy_above_hull_meV_per_atom": 0, "magnetic_order": "none"}, "notes_on_the_results": {"notes": ["The Born charges, as means over directions and each element's atoms, are 5.54 for Nb, −2.83 for O and −0.90 for Br. A line's dipole needn't follow from the mean Born charges, since their principal values run from 4.05 to 7.75 for Nb, from −6.86 to −0.61 for O and from −1.97 to −0.24 for Br."]}, "run_times": {"this_property": ["r²SCAN+rVV10 finite-difference Γ-point phonons with their ground state (20 atoms, 32 k-points): 1.7 min on 16 vCPUs (AMD EPYC).", "r²SCAN DFPT permittivity and Born charges with their ground state (20 atoms, 32 k-points, further k-points of its own for the field's response): 31 s on 16 vCPUs (AMD EPYC).", "Together these used 35 vCPU-minutes."]}}